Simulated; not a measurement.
{"formula": "MgV2O4", "space_group": "P1", "property": "band gap", "method": {"name": "HSE06, without phonons or spin–orbit coupling", "program": "dft", "known_error": "In our tests on seven magnetic oxides of Ti or V, HSE06's gap was 0.9 to 2.2 eV wider than the measured one."}, "notes": ["The least direct gap is taken within one spin.", "HSE06 can hold up moments and open a false gap in a compound that is really a metal, as many with one d electron or a mixed valence are.", "Coordinates of k are in the reciprocal axes of the conventional cell.", "The remaining notes are on the crystal's structure and ground state.", "r²SCAN+U can choose the wrong magnetic order, or give one to a crystal that really has none.", "With a U, an order of the d orbitals can distort a crystal far more than it really does."], "structure": {"cell": {"a": 5.936, "b": 5.938, "c": 14.663, "alpha": 89.62, "beta": 89.63, "gamma": 60.23}, "sites": [["Mg", "1a", 0, 0, 0], ["Mg", "1a", 0.0009, 0.9966, 0.6225], ["Mg", "1a", 0.3263, 0.3366, 0.3339], ["Mg", "1a", 0.3336, 0.3321, 0.7061], ["Mg", "1a", 0.6656, 0.6669, 0.0425], ["Mg", "1a", 0.9971, 0.0018, 0.3767], ["V", "1a", 0.0016, 0.4945, 0.4982], ["V", "1a", 0.1608, 0.1657, 0.1652], ["V", "1a", 0.1618, 0.674, 0.1643], ["V", "1a", 0.3332, 0.3332, 0.9561], ["V", "1a", 0.3358, 0.8324, 0.8313], ["V", "1a", 0.4983, 0.0007, 0.4984], ["V", "1a", 0.4982, 0.4945, 0.4976], ["V", "1a", 0.6632, 0.67, 0.2885], ["V", "1a", 0.669, 0.1668, 0.1649], ["V", "1a", 0.6689, 0.6633, 0.6643], ["V", "1a", 0.8309, 0.832, 0.8311], ["V", "1a", 0.8327, 0.334, 0.8311], ["O", "1a", 0.0133, 0.4995, 0.2447], ["O", "1a", 0.1546, 0.6839, 0.9096], ["O", "1a", 0.1663, 0.1513, 0.9108], ["O", "1a", 0.1697, 0.1847, 0.4213], ["O", "1a", 0.1769, 0.6449, 0.424], ["O", "1a", 0.3082, 0.8395, 0.0869], ["O", "1a", 0.3297, 0.331, 0.0865], ["O", "1a", 0.3377, 0.3183, 0.574], ["O", "1a", 0.3648, 0.8124, 0.5792], ["O", "1a", 0.4847, 0.0226, 0.2427], ["O", "1a", 0.4873, 0.4929, 0.2429], ["O", "1a", 0.5038, 0.5208, 0.7517], ["O", "1a", 0.515, 0.9752, 0.7546], ["O", "1a", 0.6377, 0.1805, 0.4215], ["O", "1a", 0.6605, 0.6755, 0.4189], ["O", "1a", 0.6738, 0.6602, 0.906], ["O", "1a", 0.6847, 0.1625, 0.9118], ["O", "1a", 0.8172, 0.3547, 0.5765], ["O", "1a", 0.8278, 0.8074, 0.5808], ["O", "1a", 0.8424, 0.8468, 0.0892], ["O", "1a", 0.846, 0.3083, 0.0886], ["O", "1a", 0.9719, 0.5054, 0.7505], ["O", "1a", 0.994, 0.0031, 0.7587], ["O", "1a", 0.9982, 0.006, 0.2416]], "relaxed_in": "r²SCAN+U (U = 1 eV on V)", "starting_structure": "a calculated one from the Materials Project"}, "values": {"band_gap_eV": 2.25, "gap_type": "between opposite spins", "valence_top_at": "zone-boundary point k = (0.5, 0, 0)", "conduction_bottom_at": "Γ", "least_direct_gap_eV": 2.56, "least_direct_gap_at": "zone-boundary point k = (0.5, 0.5, 0.5)", "sizes_of_the_largest_moments_within_atomic_spheres_μB": {"V": 1.53}}, "measured": ["Measured on MgV2O4 (tetragonally distorted spinel, I-4m2): ordered moment 0.47 μB (for V, neutron diffraction)."], "ground_state": {"method": "r²SCAN+U", "program": "dft", "energy_above_hull_meV_per_atom": 27, "band_gap_eV": 0.92, "magnetic_order": "ferrimagnetic"}, "notes_on_the_results": {"notes": ["The valence top is in the majority spin, and the conduction bottom in the other.", "The remaining notes are on the crystal's structure and ground state.", "The crystal's relaxation began in space group P3m1 with 42 atoms in the primitive cell, and didn't keep that symmetry.", "The crystal lies 27 meV per atom above another structure of this formula, one from the Materials Project in space group I4_1/a."]}, "run_times": {"this_property": ["HSE06 single point with band energies (42 atoms, 24 k-points, bands at 4 k-points, spin-polarised): 3.3 min on 32 vCPUs (AMD EPYC)."]}}